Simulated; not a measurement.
{"formula": "Na3AlO3", "space_group": "P2_1/c", "property": "spin–orbit splittings at the band edges", "method": {"name": "r²SCAN with spin–orbit coupling", "program": "dft", "known_error": "In our tests on 11 semiconductors with no atom heavier than tellurium, r²SCAN's split-off energies were typically 5% under the measured ones (in Carrier and Wei, arXiv:cond-mat/0403409), while its gaps are usually too narrow, and its spin splittings have had only one test against measurement (Sakano et al., arXiv:1205.3005)."}, "notes": ["The bands, and so the gap, were made self-consistent with spin–orbit coupling, with no atom moved.", "The crystal has an inversion, which with time reversal keeps every level twofold, so no band's spins are split.", "Coordinates of k are in the reciprocal axes of the conventional cell.", "The remaining notes are on the crystal's structure and ground state.", "The gap in r²SCAN is typically 20 to 30% too narrow, by our tests."], "values": {"r²SCAN_gap_without_the_coupling_eV": 3.51, "r²SCAN_gap_with_the_coupling_eV": 3.51, "valence_top_at": "zone-boundary point k = (0.5, 0, 0)", "conduction_bottom_at": "Γ", "valence_spin_splitting_meV": 0, "valence_spin_splitting_coefficient_α_eV_Å": 0, "conduction_spin_splitting_meV": 0, "conduction_spin_splitting_coefficient_α_eV_Å": 0}, "structure": {"cell": {"a": 6.322, "b": 6.004, "c": 9.596, "beta": 93.41}, "sites": [["Na", "4e", 0.0783, 0.122, 0.1569], ["Na", "4e", 0.365, 0.1698, 0.9168], ["Na", "4e", 0.3696, 0.7086, 0.8116], ["Al", "4e", 0.1627, 0.5885, 0.0653], ["O", "4e", 0.1156, 0.0521, 0.3989], ["O", "4e", 0.2544, 0.6436, 0.5355], ["O", "4e", 0.3132, 0.0548, 0.6913]], "relaxed_in": "r²SCAN", "starting_structure": "a calculated one from the Alexandria database"}, "ground_state": {"method": "r²SCAN", "program": "dft", "energy_above_hull_meV_per_atom": 25, "magnetic_order": "none"}, "notes_on_the_results": {"notes": ["Without the coupling, neither edge is a threefold level that lies clear of the other bands, so no split-off energy is given."]}, "run_times": {"this_property": ["r²SCAN+SOC single point with band energies (28 atoms, 24 k-points, with a search for the band edges over many further k-points): 20 s on 16 vCPUs (Intel Xeon)."]}}